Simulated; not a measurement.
{"material": "amorphous SiO₂/largely crystalline HfO₂ with an oxide layer of 50% Li and 50% Sr", "family": "dipole layers between amorphous silica and largely crystalline hafnia", "design": {"dopant": "Sr", "codopant": "Li", "share": 50}, "added_cations_1e14_per_cm2": {"Li": 3.63, "Sr": 3.63}, "method": "Learned potentials made this structure. NEP89 quenched the two films, and PET-MAD relaxed them, and then, with every mass set to 25 u, melted the middle of the stack at 5000 K, held it at 3200 K for 4.5 ps, cooled it to 1400 K in 9 ps and then to 100 K, and relaxed it. r²SCAN at 500 eV (PAW, Γ point, dipole correction) then relaxed it for up to 12 steps, towards 0.12 eV/Å. Atoms tagged 0 stayed where the potentials put them, and those tagged 2 moved as one body. The undoped stacks' and crystalline oxides' values were calculated beforehand in the DFT code, with the same PAW files. A threshold shift is the vacuum step of a blank, which is the same stack with a layer of HfO₂, less this stack's.", "check_against_measurements": "This method missed its check: for six elements, differences between mean shifts were 0.32 V off, where 0.25 was allowed and predicting no change gives 0.44. That supports a large change's direction, and not its size. The other quantities are unchecked. No measured shift was compared for Li. Measured with Sr alone, in other stacks: the most negative of five caps of unknown dose (Kirsch et al., Applied Physics Letters, 2008), whose shifts were 0.25 to 0.6 V in size (Sivasubramani et al., VLSI Symposium 2007).", "limits": "There is no silicon channel, gate metal or fixed charge, and the layer was put at the interface by hand. The potentials have no explicit long-range electrostatics. PET-MAD's energies favour large dipoles more than r²SCAN's do, so it probably exaggerates differences between layers. The slab's free faces can set its gap. The melt's height is fixed by an assumed volume for each oxide, which the added thickness mostly repeats.", "note": "This is one small glass. Its step scatters from glass to glass by 0.6 to 1.2 V, depending on the layer, so only the mean of many is a prediction. A state's shares are as the DFT code divides it among the atoms, and another division would give other shares.", "zero_of_the_shifts": "The blank only adds HfO₂ to HfO₂, which should shift nothing, yet its vacuum step lies 0.26 ± 0.05 V from that of the stack with no layer, for an unknown cause. So the zero of these shifts is unsure by about that much, and those from the blank were mostly more negative than the measured ones.", "threshold_shift_of_all_cells_V": {"mean": -0.884, "standard_error": 0.082, "cells": 128, "mean_from_the_stack_with_no_layer": -0.619}, "r2SCAN": {"vacuum_step_hafnia_less_silica_eV": 0.187, "slab_gap_eV": 4.089, "highest_filled_state_shares": {"Si": 0.04, "O": 0.92, "Hf": 0.0, "Sr": 0.02, "Li": 0.02}, "lowest_empty_state_shares": {"Si": 0.01, "O": 0.49, "Hf": 0.49, "Sr": 0.0, "Li": 0.01}, "threshold_shift_V": -0.583, "largest_force_left_eV_per_angstrom": 0.114, "dopants": {"Li": {"effective_coordination_number": 3.07, "oxygen_bond_angstrom": 1.943, "share_of_its_oxygens_on_Si": 0.69, "share_of_its_oxygens_on_Hf": 0.38}, "Sr": {"effective_coordination_number": 6.19, "oxygen_bond_angstrom": 2.553, "share_of_its_oxygens_on_Si": 0.5, "share_of_its_oxygens_on_Hf": 0.7}}, "Si_O_Si_bridges": 40, "oxygens_on_one_Si": 16, "O_O_bonds": 0}, "structure_from_the_learned_potentials": {"cell_angstrom": [10.5, 10.5, 29.0], "elements": "Si O O Si Si Si Si O O Si Si O Si O O O O O O Si O O Si O O O O Si O Si O Si O O O O O O Si O O O Si O Si O Si Si O Si O Si Si O O Si O O O O O O O Si O Si O O O O O O O O O O Hf O O O O O O Hf Hf O Hf Hf Hf Hf O Hf O O Hf Hf Hf O O O O O O Hf Hf O O O O O O O Hf O O Hf O O O O O Hf O Hf O O O O O O O Hf O Hf O Hf Hf O O O Hf O Hf Hf Sr Li O O O O Li Sr Li Li O Sr O Sr", "tags": "11100111110010101000110110011010100010101011100001110010100110110111010111121121121111111211121121112122112111212211122121112212122112112111221111111111111111", "positions_angstrom": [[0.3, 10.298, 13.6], [4.786, 5.092, 10.124], [4.21, 0.054, 14.787], [3.596, 3.694, 6.524], [5.059, 10.08, 8.344], [8.812, 3.897, 11.81], [4.237, 7.541, 15.643], [8.03, 10.227, 11.491], [4.181, 9.763, 12.283], [3.418, 9.619, 13.707], [6.963, 6.134, 8.111], [6.933, 4.547, 8.402], [9.533, 9.962, 10.975], [4.485, 0.013, 5.133], [8.504, 2.92, 13.096], [4.47, 0.942, 7.648], [3.473, 3.058, 10.938], [0.477, 1.61, 7.791], [4.698, 9.013, 7.196], [1.615, 8.083, 6.983], [4.756, 6.046, 15.364], [10.238, 5.76, 9.268], [4.222, 6.594, 6.477], [8.806, 5.401, 12.276], [5.657, 2.579, 9.617], [10.227, 4.294, 7.133], [6.672, 10.283, 8.51], [3.628, 9.028, 10.865], [0.024, 1.088, 14.579], [5.058, 1.201, 6.13], [0.788, 3.811, 13.609], [3.952, 9.093, 5.732], [10.032, 0.276, 9.623], [4.401, 7.62, 5.196], [2.312, 8.982, 5.773], [0.42, 6.954, 6.91], [3.698, 8.06, 14.177], [8.428, 6.353, 7.409], [4.385, 3.601, 9.665], [5.656, 6.439, 7.219], [0.032, 0.292, 12.054], [4.059, 3.789, 8.071], [3.821, 3.346, 12.579], [5.385, 3.318, 12.876], [7.114, 3.205, 9.272], [4.502, 2.638, 5.68], [7.608, 0.792, 7.611], [0.862, 3.185, 7.608], [8.03, 2.126, 8.483], [5.474, 6.438, 10.658], [2.097, 0.917, 16.73], [0.531, 4.629, 10.138], [9.959, 5.845, 7.649], [2.048, 3.235, 6.508], [9.783, 8.414, 10.778], [10.395, 0.1, 8.044], [6.693, 6.85, 9.59], [1.39, 3.783, 9.034], [3.802, 5.15, 5.875], [4.401, 9.926, 9.764], [3.071, 2.315, 13.586], [8.996, 0.065, 7.182], [1.062, 6.465, 13.68], [5.372, 10.198, 15.849], [0.916, 9.347, 7.784], [1.505, 5.104, 12.963], [10.16, 3.47, 10.905], [2.089, 8.939, 10.817], [6.688, 1.162, 6.295], [1.282, 5.418, 11.32], [2.917, 7.122, 7.391], [7.662, 3.513, 10.74], [9.996, 9.565, 19.004], [1.377, 3.526, 19.212], [4.917, 0.133, 17.348], [6.827, 0.265, 23.867], [7.772, 8.755, 16.097], [9.754, 8.706, 16.364], [8.757, 6.042, 22.226], [9.23, 5.05, 15.232], [8.438, 2.364, 16.182], [10.021, 4.001, 21.485], [5.541, 8.516, 15.992], [7.615, 2.926, 17.907], [9.682, 3.111, 14.804], [9.997, 8.91, 13.818], [3.295, 1.246, 18.29], [6.765, 6.423, 18.99], [0.146, 2.34, 20.34], [5.354, 5.842, 22.736], [9.125, 7.432, 20.078], [5.617, 2.365, 20.956], [3.21, 7.874, 16.815], [3.667, 9.433, 22.694], [3.125, 7.233, 18.728], [10.408, 5.906, 20.9], [7.693, 7.62, 21.52], [4.093, 2.771, 19.558], [7.527, 10.016, 17.675], [4.117, 0.036, 19.799], [6.739, 4.843, 23.71], [1.689, 0.956, 19.609], [0.459, 7.543, 21.99], [5.587, 9.884, 22.676], [10.061, 7.677, 18.185], [6.642, 8.379, 19.826], [7.501, 2.708, 21.777], [6.409, 6.037, 20.961], [6.328, 4.124, 16.604], [3.835, 7.618, 20.496], [2.079, 2.505, 21.611], [8.009, 7.337, 14.666], [2.831, 0.577, 21.439], [6.152, 7.912, 22.846], [0.55, 3.095, 16.404], [10.079, 7.021, 14.903], [2.569, 4.511, 15.952], [6.472, 0.297, 21.059], [4.713, 4.129, 21.713], [7.967, 7.191, 17.5], [3.6, 6.573, 23.238], [2.862, 4.015, 20.619], [0.538, 6.547, 16.64], [6.178, 10.219, 19.086], [8.635, 9.299, 22.138], [9.979, 0.833, 21.582], [3.915, 2.656, 16.837], [8.992, 2.429, 23.816], [5.962, 6.362, 12.179], [1.928, 5.668, 21.204], [4.547, 1.319, 22.263], [1.079, 4.726, 17.509], [10.31, 5.624, 18.851], [8.269, 0.958, 22.697], [1.325, 7.772, 19.257], [10.283, 9.299, 20.938], [8.393, 4.085, 22.911], [9.304, 2.28, 18.9], [6.797, 10.447, 15.127], [7.699, 4.703, 18.748], [2.55, 7.701, 21.994], [1.546, 9.632, 21.742], [4.425, 4.663, 16.894], [2.346, 2.499, 15.467], [6.61, 1.165, 12.726], [0.888, 7.617, 10.862], [5.066, 6.288, 18.105], [2.889, 5.258, 18.444], [6.425, 1.82, 19.067], [1.889, 9.978, 13.777], [0.548, 1.641, 10.817], [8.036, 7.718, 12.13], [4.145, 6.541, 12.962], [8.038, 5.437, 16.683], [3.149, 4.856, 12.921], [6.794, 5.0, 14.034], [4.302, 7.547, 10.739], [10.198, 0.651, 17.186]]}, "structure_after_r2SCAN": {"cell_angstrom": [10.5, 10.5, 29.0], "elements": "Si O O Si Si Si Si O O Si Si O Si O O O O O O Si O O Si O O O O Si O Si O Si O O O O O O Si O O O Si O Si O Si Si O Si O Si Si O O Si O O O O O O O Si O Si O O O O O O O O O O Hf O O O O O O Hf Hf O Hf Hf Hf Hf O Hf O O Hf Hf Hf O O O O O O Hf Hf O O O O O O O Hf O O Hf O O O O O Hf O Hf O O O O O O O Hf O Hf O Hf Hf O O O Hf O Hf Hf Sr Li O O O O Li Sr Li Li O Sr O Sr", "tags": "11100111110010101000110110011010100010101011100001110010100110110111010111121121121111111211121121112122112111212211122121112212122112112111221111111111111111", "positions_angstrom": [[0.562, 10.261, 13.526], [4.833, 5.065, 10.136], [4.519, 0.041, 14.712], [3.596, 3.694, 6.524], [5.059, 10.08, 8.344], [8.881, 3.863, 11.772], [4.484, 7.527, 15.606], [8.184, 10.177, 11.532], [4.458, 9.694, 12.251], [3.668, 9.606, 13.665], [6.963, 6.134, 8.111], [6.933, 4.547, 8.402], [9.677, 9.922, 10.988], [4.485, 0.013, 5.133], [8.63, 2.894, 13.07], [4.47, 0.942, 7.648], [3.524, 3.002, 10.902], [0.477, 1.61, 7.791], [4.698, 9.013, 7.196], [1.615, 8.083, 6.983], [4.943, 6.022, 15.26], [10.222, 5.754, 9.264], [4.222, 6.594, 6.477], [8.881, 5.374, 12.216], [5.685, 2.564, 9.586], [10.227, 4.294, 7.133], [6.672, 10.283, 8.51], [3.742, 9.008, 10.886], [0.241, 1.03, 14.512], [5.058, 1.201, 6.13], [0.922, 3.752, 13.428], [3.952, 9.093, 5.732], [10.067, 0.262, 9.621], [4.401, 7.62, 5.196], [2.312, 8.982, 5.773], [0.42, 6.954, 6.91], [3.861, 8.056, 14.182], [8.428, 6.353, 7.409], [4.42, 3.586, 9.648], [5.656, 6.439, 7.219], [0.213, 0.274, 12.004], [4.059, 3.789, 8.071], [3.968, 3.285, 12.511], [5.534, 3.294, 12.79], [7.13, 3.21, 9.27], [4.502, 2.638, 5.68], [7.608, 0.792, 7.611], [0.862, 3.185, 7.608], [8.03, 2.126, 8.483], [5.513, 6.422, 10.654], [2.376, 0.773, 16.672], [0.549, 4.646, 10.114], [9.959, 5.845, 7.649], [2.048, 3.235, 6.508], [9.937, 8.377, 10.78], [10.395, 0.1, 8.044], [6.76, 6.818, 9.601], [1.39, 3.783, 9.034], [3.802, 5.15, 5.875], [4.334, 9.979, 9.736], [3.258, 2.229, 13.508], [8.996, 0.065, 7.182], [1.301, 6.417, 13.576], [5.685, 10.15, 15.763], [0.916, 9.347, 7.784], [1.676, 5.042, 12.852], [10.212, 3.457, 10.866], [2.214, 8.902, 11.063], [6.688, 1.162, 6.295], [1.393, 5.405, 11.243], [2.917, 7.122, 7.391], [7.703, 3.484, 10.734], [10.327, 9.442, 18.89], [1.728, 3.357, 19.08], [5.236, 0.068, 17.261], [7.165, 0.14, 23.763], [8.075, 8.677, 16.001], [10.05, 8.605, 16.269], [9.095, 5.916, 22.123], [9.512, 4.98, 15.175], [8.706, 2.26, 16.094], [10.359, 3.876, 21.382], [5.825, 8.462, 15.876], [7.916, 2.816, 17.81], [9.923, 3.035, 14.71], [10.331, 8.839, 13.739], [3.584, 1.137, 18.213], [7.056, 6.328, 18.878], [0.469, 2.22, 20.239], [5.693, 5.716, 22.633], [9.457, 7.314, 19.977], [5.951, 2.251, 20.869], [3.521, 7.866, 16.829], [4.005, 9.307, 22.591], [3.424, 7.093, 18.673], [10.744, 5.791, 20.804], [8.031, 7.494, 21.417], [4.425, 2.643, 19.473], [7.836, 9.938, 17.57], [4.447, -0.089, 19.694], [7.077, 4.717, 23.607], [2.004, 0.809, 19.545], [0.797, 7.417, 21.887], [5.925, 9.758, 22.573], [10.37, 7.564, 18.088], [6.97, 8.265, 19.708], [7.839, 2.582, 21.673], [6.751, 5.908, 20.842], [6.569, 4.012, 16.453], [4.196, 7.476, 20.403], [2.417, 2.379, 21.508], [8.288, 7.277, 14.559], [3.169, 0.451, 21.336], [6.491, 7.786, 22.743], [0.825, 2.985, 16.288], [10.353, 6.95, 14.831], [2.854, 4.375, 15.82], [6.81, 0.172, 20.956], [5.051, 4.003, 21.61], [8.274, 7.108, 17.398], [3.938, 6.447, 23.135], [3.196, 3.88, 20.529], [0.869, 6.451, 16.546], [6.498, 10.117, 18.997], [8.974, 9.173, 22.034], [10.318, 0.708, 21.478], [4.174, 2.548, 16.77], [9.33, 2.303, 23.712], [5.991, 6.377, 12.179], [2.266, 5.542, 21.1], [4.885, 1.193, 22.159], [1.374, 4.603, 17.398], [10.638, 5.494, 18.752], [8.607, 0.832, 22.594], [1.629, 7.638, 19.226], [10.631, 9.172, 20.833], [8.731, 3.959, 22.808], [9.611, 2.193, 18.801], [7.102, 10.384, 15.032], [8.012, 4.623, 18.557], [2.888, 7.575, 21.891], [1.884, 9.506, 21.639], [4.69, 4.564, 16.776], [2.621, 2.345, 15.414], [6.755, 1.133, 12.71], [1.019, 7.592, 11.199], [5.362, 6.17, 17.994], [3.187, 5.136, 18.319], [6.757, 1.713, 18.986], [2.169, 10.074, 13.739], [0.641, 1.659, 10.766], [8.108, 7.683, 12.054], [4.335, 6.36, 13.218], [8.364, 5.32, 16.645], [3.304, 4.788, 12.843], [7.004, 4.962, 13.99], [4.406, 7.57, 10.548], [10.467, 0.546, 17.085]]}, "run_times": ["melt and quench of 2 cells with the learned potential PET-MAD, 64 runs (158 atoms): 2,682 to 5,552 s each on 4 vCPUs (AMD EPYC, Intel Xeon).", "r²SCAN relaxation, 128 runs (158 atoms): 75 to 1,528 s each on 16 vCPUs (AMD EPYC, Intel Xeon).", "HSE06 single point, 4 runs (158 atoms): 374 to 922 s each on 16 vCPUs (AMD EPYC, Intel Xeon)."]}